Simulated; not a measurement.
{"material": "amorphous La₀.₉B₀.₁O₁.₅ on GaN", "family": "amorphous insulators on GaN and silicon carbide", "design": {"channel": "GaN", "host": "La", "guest": "B", "share": 0.1, "nitrogen": 0}, "what": "one cell of amorphous La₀.₉B₀.₁O₁.₅", "formula": "La34B4O57", "method": "Quenched from the melt with the learned potential PET-MAD, which also gave the vibrations, and relaxed with its cell in r²SCAN (our DFT code). The gap with vibrations is from one snapshot, so its difference from the gap at rest is noisy. A gap is at Γ. It passes over one filled level for every 20 anions, and up to as many empty ones that are spread over fewer than ten atoms. The optical permittivity is from r²SCAN in VASP.", "check_against_measurements": {"summary": "Barriers for holes were compared with 18 photoemission values from three groups, mostly of simple oxides on GaN. A change of insulator within one group's values was 0.63 eV off, against 1.03 eV for predicting no change, but among the metal oxides alone it was hardly better than predicting no change. Barriers for electrons failed the same check (1.6 eV off, no better than no change), and oxynitrides, the interface's own dipole and the other properties are unchecked.", "properties": {"barrier for holes": {"bar": "missed, with an error in a change of 0.63 eV, where 0.5 was allowed and predicting no change gives 1.03", "least_change_taken_as_resolved": "0.65 eV"}}, "failed": {"barrier for electrons": "an error in a change of 1.63 eV, against a bar of 0.50 and 1.60 for predicting no change"}}, "known_limit": "Against 12 measured cases on GaN and SiC, ten of this method's conduction edges were within about 0.8 eV, as often high as low. MgO's was about 3 eV too low, and that of an oxide of Al and Ti 1.5 eV too high. So a change in the barrier for electrons between insulators was no better than predicting none.", "caveats": ["By our own rule, a cell is partly crystallised if its cations' strongest Bragg peak is over half a perfect crystal's. Glassy ones have 0.15 to 0.4 of it, and some lie between.", "The hybrid's gaps of these glasses can miss those of real films by about 2 eV either way. Silica's is 9.9 eV against a measured 8.9 (Afanas'ev and Stesmans, 2000), and MgO's barriers on GaN are 2.3 eV for holes and 0.1 for electrons, against a measured 1.2 and 2.8 (Supardan and colleagues, 2019)."], "quench_ps": 14.1, "partly_crystallised": false, "density_g_cm3": 5.751, "optical_permittivity_zz": 3.927, "gap_ev": {"r2scan": 3.586, "hse06": 4.562, "dielectric_dependent_pbe0": 5.337, "dielectric_dependent_pbe0_with_vibrations": 5.227}, "cations": {"B": {"anions_around": 3.0, "median_bond_angstrom": 1.375}, "La": {"anions_around": 6.412, "median_bond_angstrom": 2.466}}, "largest_force_left_ev_angstrom": 0.031, "structure_from_learned_potential": {"lattice_angstrom": [[11.723, 0.0, 0.0], [0.0, 11.723, 0.0], [0.0, 0.0, 11.723]], "sites_fractional": [["O", 0.4894, 0.9539, 0.0728], ["O", 0.7682, 0.4521, 0.6638], ["La", 0.6299, 0.5876, 0.9257], ["La", 0.154, 0.1556, 0.7335], ["La", 0.5925, 0.5608, 0.5925], ["O", 0.7025, 0.1532, 0.5346], ["La", 0.2229, 0.5418, 0.5978], ["O", 0.5587, 0.3917, 0.2092], ["La", 0.0588, 0.8195, 0.6876], ["La", 0.6497, 0.2998, 0.3617], ["La", 0.4336, 0.1086, 0.2185], ["B", 0.7124, 0.0479, 0.4796], ["O", 0.5186, 0.2029, 0.7262], ["O", 0.1739, 0.6757, 0.7415], ["La", 0.6752, 0.8425, 0.7164], ["La", 0.9131, 0.1523, 0.9195], ["La", 0.1727, 0.8986, 0.9604], ["O", 0.2465, 0.926, 0.767], ["O", 0.0869, 0.0676, 0.9032], ["O", 0.7828, 0.3476, 0.192], ["O", 0.2753, 0.5969, 0.1272], ["La", 0.394, 0.3479, 0.8203], ["La", 0.1121, 0.3001, 0.315], ["O", 0.5834, 0.7546, 0.2864], ["O", 0.8957, 0.209, 0.7172], ["B", 0.0141, 0.7521, 0.456], ["O", 0.3835, 0.9943, 0.3896], ["O", 0.3226, 0.7565, 0.9437], ["La", 0.1436, 0.6599, 0.2609], ["O", 0.0355, 0.0959, 0.3384], ["O", 0.6343, 0.9632, 0.4992], ["B", 0.2774, 0.9453, 0.6564], ["La", 0.4155, 0.7591, 0.1282], ["La", 0.0127, 0.9446, 0.1977], ["La", 0.1932, 0.2079, 0.0261], ["O", 0.5839, 0.3979, 0.8745], ["La", 0.2079, 0.5797, 0.9345], ["O", 0.5206, 0.598, 0.0828], ["O", 0.6597, 0.7326, 0.5443], ["La", 0.694, 0.9534, 0.0714], ["La", 0.898, 0.7313, 0.004], ["La", 0.4739, 0.0637, 0.8867], ["La", 0.8893, 0.4997, 0.4747], ["O", 0.2838, 0.3977, 0.9838], ["O", 0.0756, 0.7772, 0.1039], ["O", 0.8286, 0.8419, 0.1782], ["O", 0.2989, 0.053, 0.6171], ["O", 0.8361, 0.6293, 0.3347], ["O", 0.1951, 0.0118, 0.1215], ["O", 0.3163, 0.7594, 0.3025], ["O", 0.3461, 0.5348, 0.7809], ["O", 0.9959, 0.8348, 0.8654], ["O", 0.6525, 0.1316, 0.1991], ["La", 0.3778, 0.7415, 0.7493], ["La", 0.9342, 0.151, 0.5328], ["O", 0.2383, 0.3911, 0.452], ["O", 0.6781, 0.1091, 0.9179], ["La", 0.7009, 0.2771, 0.7474], ["O", 0.9006, 0.3057, 0.4101], ["O", 0.4091, 0.6428, 0.5575], ["O", 0.2749, 0.8553, 0.5806], ["O", 0.059, 0.4779, 0.2451], ["La", 0.6688, 0.5701, 0.2337], ["O", 0.1558, 0.2144, 0.5109], ["O", 0.5768, 0.6811, 0.7587], ["O", 0.0847, 0.6595, 0.4698], ["O", 0.2701, 0.3241, 0.6415], ["O", 0.2766, 0.2573, 0.2115], ["O", 0.6698, 0.4796, 0.4275], ["O", 0.0023, 0.5575, 0.9386], ["O", 0.7222, 0.8023, 0.9208], ["O", 0.0394, 0.8311, 0.3706], ["O", 0.8202, 0.3317, 0.9268], ["O", 0.776, 0.5742, 0.0605], ["La", 0.9314, 0.4344, 0.0899], ["La", 0.3757, 0.4259, 0.154], ["O", 0.3051, 0.165, 0.8587], ["O", 0.8065, 0.0297, 0.4114], ["O", 0.485, 0.2124, 0.3932], ["La", 0.7702, 0.8087, 0.3787], ["O", 0.072, 0.2968, 0.8672], ["La", 0.4512, 0.8014, 0.4346], ["La", 0.9529, 0.4265, 0.7823], ["La", 0.1893, 0.0004, 0.438], ["B", 0.2253, 0.3083, 0.5341], ["O", 0.0105, 0.2509, 0.125], ["O", 0.8758, 0.0483, 0.0862], ["O", 0.0354, 0.4623, 0.6121], ["O", 0.5063, 0.92, 0.7328], ["La", 0.6435, 0.2832, 0.0474], ["O", 0.0628, 0.0062, 0.6005], ["O", 0.4569, 0.2134, 0.0388], ["La", 0.4824, 0.1035, 0.5516], ["La", 0.8574, 0.1724, 0.2406], ["O", 0.9242, 0.7696, 0.5303]]}, "structure_after_r2scan": {"lattice_angstrom": [[11.787, -0.059, -0.048], [-0.059, 11.861, -0.007], [-0.048, -0.007, 11.727]], "sites_fractional": [["O", 0.4916, 0.9499, 0.0728], ["O", 0.7319, 0.4705, 0.7267], ["La", 0.6411, 0.5628, 0.9097], ["La", 0.1511, 0.1505, 0.7352], ["La", 0.6082, 0.5744, 0.5911], ["O", 0.6994, 0.1442, 0.531], ["La", 0.2231, 0.544, 0.5965], ["O", 0.5582, 0.3911, 0.2191], ["La", 0.0572, 0.8168, 0.6846], ["La", 0.6503, 0.3021, 0.3699], ["La", 0.4339, 0.1075, 0.2227], ["B", 0.7079, 0.043, 0.4703], ["O", 0.5119, 0.2038, 0.7222], ["O", 0.1752, 0.6769, 0.7365], ["La", 0.6755, 0.847, 0.7316], ["La", 0.9114, 0.1562, 0.9183], ["La", 0.172, 0.8974, 0.9591], ["O", 0.2459, 0.9261, 0.7678], ["O", 0.0811, 0.0656, 0.9041], ["O", 0.7843, 0.3528, 0.1997], ["O", 0.2753, 0.5874, 0.1221], ["La", 0.3856, 0.3459, 0.8155], ["La", 0.1163, 0.2958, 0.315], ["O", 0.5883, 0.7439, 0.2936], ["O", 0.8814, 0.2154, 0.7157], ["B", 0.0311, 0.7552, 0.445], ["O", 0.3761, 0.9935, 0.3889], ["O", 0.3204, 0.7546, 0.9417], ["La", 0.1512, 0.6622, 0.2514], ["O", 0.0368, 0.0957, 0.3356], ["O", 0.6262, 0.9606, 0.4783], ["B", 0.2772, 0.9459, 0.6575], ["La", 0.4252, 0.7501, 0.1169], ["La", 0.0134, 0.9481, 0.1943], ["La", 0.1914, 0.2057, 0.0267], ["O", 0.5683, 0.3822, 0.8944], ["La", 0.2068, 0.5773, 0.9273], ["O", 0.5275, 0.5907, 0.0739], ["O", 0.6873, 0.741, 0.5597], ["La", 0.6961, 0.9562, 0.0751], ["La", 0.8971, 0.7322, 0.0054], ["La", 0.4707, 0.064, 0.8895], ["La", 0.9184, 0.5025, 0.4361], ["O", 0.2783, 0.3939, 0.9761], ["O", 0.0752, 0.7782, 0.1026], ["O", 0.8313, 0.8484, 0.1769], ["O", 0.2969, 0.0535, 0.6193], ["O", 0.838, 0.6361, 0.3198], ["O", 0.1939, 0.0146, 0.1178], ["O", 0.325, 0.7541, 0.2886], ["O", 0.3427, 0.5337, 0.7757], ["O", 0.9992, 0.8273, 0.8643], ["O", 0.6524, 0.1336, 0.2046], ["La", 0.3803, 0.7434, 0.7477], ["La", 0.9265, 0.1485, 0.5351], ["O", 0.2329, 0.3894, 0.4581], ["O", 0.6713, 0.1154, 0.9171], ["La", 0.6898, 0.2754, 0.7592], ["O", 0.9052, 0.2974, 0.4109], ["O", 0.4167, 0.65, 0.5574], ["O", 0.274, 0.8579, 0.5809], ["O", 0.0448, 0.4794, 0.2685], ["La", 0.6706, 0.5672, 0.2283], ["O", 0.1489, 0.214, 0.5145], ["O", 0.5757, 0.685, 0.7669], ["O", 0.097, 0.6601, 0.4563], ["O", 0.2539, 0.3268, 0.6493], ["O", 0.2767, 0.2617, 0.2104], ["O", 0.6909, 0.4786, 0.4371], ["O", 0.0025, 0.553, 0.9369], ["O", 0.7322, 0.8187, 0.924], ["O", 0.0619, 0.835, 0.3635], ["O", 0.817, 0.3314, 0.9383], ["O", 0.7785, 0.573, 0.0553], ["La", 0.9301, 0.4345, 0.09], ["La", 0.3824, 0.4216, 0.1408], ["O", 0.302, 0.163, 0.8604], ["O", 0.8056, 0.0268, 0.4078], ["O", 0.4867, 0.2087, 0.3974], ["La", 0.7734, 0.8078, 0.3819], ["O", 0.0631, 0.2938, 0.8635], ["La", 0.4475, 0.8031, 0.4279], ["La", 0.9465, 0.4269, 0.779], ["La", 0.1852, 0.004, 0.4418], ["B", 0.215, 0.3088, 0.5402], ["O", 0.0136, 0.257, 0.1281], ["O", 0.8735, 0.057, 0.0865], ["O", 0.0254, 0.4767, 0.6106], ["O", 0.5049, 0.9259, 0.7328], ["La", 0.6424, 0.2778, 0.057], ["O", 0.056, 0.0066, 0.6048], ["O", 0.4534, 0.2079, 0.047], ["La", 0.4828, 0.0958, 0.5517], ["La", 0.8579, 0.1756, 0.2431], ["O", 0.9404, 0.7714, 0.515]]}, "run_times": ["r²SCAN and HSE06 on the channel's crystal in our DFT code (4 atoms): 11 s on 16 vCPUs (Intel Xeon).", "melt, quench and vibrations of the glass with PET-MAD, 6 runs (95 atoms): 831 to 1,087 s each on 4 vCPUs (Intel Xeon).", "r²SCAN relaxation of the glass in our DFT code, 6 runs (95 atoms): 222 to 723 s each on 16 vCPUs (AMD EPYC, Intel Xeon).", "levels of the glass in our DFT code, once with HSE06 and twice with dielectric-dependent PBE0, 6 runs (95 atoms): 248 to 465 s each on 16 vCPUs (AMD EPYC, Intel Xeon).", "melt and quench of the insulator on the channel with PET-MAD, 10 runs (277 atoms): 621 to 2,368 s each on 16 vCPUs (AMD EPYC, Intel Xeon).", "r²SCAN relaxation of the stack in our DFT code, 10 runs (367 atoms): 546 to 1,194 s each on 16 vCPUs (AMD EPYC, Intel Xeon)."]}